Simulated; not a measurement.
{"formula": "CsLiCl2", "space_group": "P4/nmm", "property": "lattice thermal conductivity", "of": {"temperature_K": 600}, "method": {"name": "the phonons' Boltzmann equation with three-phonon, four-phonon and isotope scattering, and wave-like tunnelling between branches, on forces from r²SCAN+rVV10", "program": "The DFT code, phono3py 4.13 and FourPhonon 1.3, with our own scripts for the force constants", "known_error": "In our tests near 300 K, some in PBEsol, crystals that were too anharmonic for this method or had imaginary modes came out at 0.3 to 4 times the measured value."}, "notes": ["The crystal is taken as perfectly ordered, and any mixing of its elements on one kind of site, as in a solid solution, would usually lower the conductivity, and greatly if their masses differ widely.", "An element's sites are numbered in the order in which the structure lists them.", "Wavevectors q are in the reciprocal axes of the conventional cell.", "The remaining notes are on the crystal's structure and ground state.", "The gap of a halide in r²SCAN+rVV10 is typically 25 to 35% too narrow, by our tests."], "caution": "Some of these results are doubtful; see the notes after them.", "structure": {"origin_choice": 2, "cell": {"a": 4.866, "c": 9.348}, "sites": [["Cs", "2c", 0.25, 0.25, 0.3018], ["Li", "2c", 0.25, 0.25, 0.919], ["Cl", "2a", 0.75, 0.25, 0], ["Cl", "2c", 0.25, 0.25, 0.6695]], "relaxed_in": "r²SCAN+rVV10", "starting_structure": "a calculated one from the Materials Project"}, "values": {"conductivity_W_per_m_K": null}, "ground_state": {"method": "r²SCAN+rVV10", "program": "dft", "energy_above_hull_meV_per_atom": 3, "magnetic_order": "none"}, "notes_on_the_results": {"notes": ["The conductivity isn't settled, since in displacements as large as thermal motion's at 600 K the cubic forces are 37.8% of the harmonic ones, and we trust force constants of the lattice at rest only up to 30%. The fitted force constants give no imaginary phonon.", "Its phonons' widths are on average 30.4% of their frequencies, counting none as over 100%, where we trust this perturbation theory only up to 8%. Without four-phonon scattering, whose calculated rates are unsure once they are so high, the mean width would be 18.7%. The solution itself came to 0.66 W/(m K), as a mean over directions. That and the figures below may be far off, and count as no values. In our tests, crystals that were too anharmonic mostly came out at 0.4 to 0.9 times their measured conductivities, but CuI at 4 times. The force constants were fitted to the forces in 90 randomly displaced supercells, with Born charges found by perturbation theory with r²SCAN.", "By direction, the solution came to 0.77 W/(m K) in the plane of a and b, and 0.45 along c.", "The heat capacity is 1.48 MJ/(m³ K). In displacements as large as classical thermal motion's, the cubic forces are 38% of the harmonic ones. The strongest bonds set that figure, which says little of a loosely held atom. Over all the modes, most of which carry little heat, the phonons' widths are on average 30.4% of their frequencies, and would be 18.7% without four-phonon scattering. Four-phonon collisions make 29% of the scattering of those that carry the heat.", "Half of the heat is carried by phonons below 38 cm⁻¹, and nine tenths below 143, in a spectrum that reaches 420 and whose widest gap runs from 326 to 363. Half is carried by free paths of over 3.1 nm, in modes that hold 2.3% of the heat capacity. Half is carried by phonons that are faster than 2.2 km/s, and half by those that live longer than 1.5 ps. These medians follow whichever modes still carry the heat, so more scattering can raise them.", "By frequency, in steps of 20 cm⁻¹ from zero, the shares of the heat are 19, 33, 22, 6, 4, 3, 2, 4 and 3%, with 3% above 180. By branch, counted from the lowest at each wavevector, the first 6 carry 25, 24, 15, 6, 7 and 3%, and the other 18 together 20%.", "These are the 8 modes with the largest shares of the heat on this mesh of 1,183 wavevectors, each with its number of equivalent wavevectors, its frequency, speed and lifetime, and their joint share: branch 3 at q = (1/13, 0, 1/7), ×8, 21 cm⁻¹, 2.9 km/s, 8.1 ps, 2.7%; branch 2 at q = (1/13, 1/13, 1/7), ×8, 20 cm⁻¹, 3.0 km/s, 6.9 ps, 2.2%; branch 2 at q = (2/13, 1/13, 1/7), ×16, 24 cm⁻¹, 2.5 km/s, 4.6 ps, 1.8%; branch 3 at q = (1/13, 0, 0), ×4, 18 cm⁻¹, 3.2 km/s, 6.8 ps, 1.8%; branch 1 at q = (1/13, 0, 1/7), ×8, 16 cm⁻¹, 2.6 km/s, 6.0 ps, 1.7%; branch 2 at q = (1/13, 0, 1/7), ×8, 17 cm⁻¹, 2.2 km/s, 8.2 ps, 1.7%; branch 1 at q = (2/13, 1/13, 1/7), ×16, 19 cm⁻¹, 2.9 km/s, 3.0 ps, 1.6%; branch 3 at q = (0, 0, 1/7), ×2, 19 cm⁻¹, 3.7 km/s, 10 ps, 1.6%. The modes nearest Γ also stand for the longer waves that the mesh misses, so their shares, and those of the lowest frequencies, depend on the mesh. The four-phonon rates are sampled at random, so the lifetime and share of a mode that is scattered mostly that way can be far off.", "It would be 34% higher without four-phonon scattering, the same with one isotope of each element, and 1% lower by relaxation times, which treat every collision as resisting the flow. Tunnelling between modes gives 27% of it, or 0.18 W/(m K), which is left out of the shares of the heat above. Our own correction for the longest sound waves, which phono3py's mesh samples poorly, gives 6% of the conductivity. In grains of 100 nm, whose walls scatter every phonon, it is 0.62 W/(m K), or 94% as much. That includes 0.18 W/(m K) of tunnelling, which was calculated again with the walls' scattering added to the modes' widths. Of the heat in those grains, tunnelling aside, half is carried below 41 cm⁻¹ and nine tenths below 144, and the lowest three branches carry 61%. With tunnelling, the conductivity within such a grain is 0.74 W/(m K) along a, 0.74 along b and 0.39 along c. Tunnelling isn't calculated again for the mean values without four-phonon scattering and with one isotope of each element, but is held at 0.18 W/(m K).", "By the fitted force constants, the lowest optical mode at Γ is 34 cm⁻¹, moving the atoms mostly perpendicular to c, with 82% of its kinetic energy on Cs and 17% on Cl (17% on Cl2); and the lowest mode of the waves that double the cell, at Z, is 16 cm⁻¹, moving the atoms mostly perpendicular to c, with 62% of its kinetic energy on Cs and 35% on Cl (19% on Cl1 and 16% on Cl2). Under 40 cm⁻¹ the fit can be off by tens of cm⁻¹, and can hide a weak instability. A mode can be low because its atoms are heavy, so these shares needn't show which atom is held most loosely.", "At 600 K its phonons are strongly damped. Heat then also shifts their frequencies, which is left out, and can change the value by a third or more.", "A separate calculation of its harmonic spectrum, by frozen waves, found no imaginary mode at its own wavevectors."]}, "run_times": {"this_property": ["Drawing of randomly displaced supercells: 1 s on 4 vCPUs (AMD EPYC).", "r²SCAN+rVV10 single point, 34 runs: from 10 s (24 atoms, 2×2×2 k-mesh) to 19 s (32 atoms, 6 k-points) on 4 vCPUs (AMD EPYC), summing to 7.8 min.", "r²SCAN+rVV10 single point, 60 runs: from 4 s (32 atoms, 2×2×2 k-mesh) to 12 s (40 atoms, 2×2×2 k-mesh) on 16 vCPUs (AMD EPYC), summing to 7.2 min.", "r²SCAN DFPT permittivity and Born charges with their ground state (8 atoms, 75 k-points, further k-points of its own for the field's response): 8 s on 16 vCPUs (AMD EPYC).", "phono3py and FourPhonon, phonon Boltzmann transport with three-phonon scattering and randomly sampled four-phonon processes, after a fit of force constants to given forces (8 atoms, 1,183 three-phonon q-points): 2.6 min on 16 vCPUs (AMD EPYC).", "Together these used 3.2 vCPU-hours."]}}